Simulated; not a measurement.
{"formula": "YbB2", "space_group": "P6/mmm", "property": "surface energy and work function", "of": {"face": "(1 0 -1 0)", "terminations": ["B, with B at 0.93 Å beneath it as cut", "Yb, with B at 0.94 Å beneath it as cut"]}, "method": {"name": "r²SCAN on a slab", "program": "dft"}, "notes": ["The cut breaks 48.5 Yb–B (2.67 Å), 16.2 Yb–Yb (3.24 Å) and 8.1 B–B (1.87 Å) bonds per nm², for the two new faces together.", "The slab's two sides differ, so its energy and stress are their means, and any pair of numbers is in the order of the terminations.", "The slab is bare and stoichiometric. A learned potential (PET-OMat) chose its cut and starting positions, from which r²SCAN relaxed it, with its middle held.", "The values leave out spin–orbit coupling.", "The remaining notes are on the crystal's structure and ground state.", "r²SCAN binds trivalent Yb too weakly, by about 0.6 eV for each Yb atom beyond its usual error, and divalent YbCl₂ by 0.4, in our tests against measurement. It also puts Yb's filled 4f levels too high, which narrows the gap of a compound of divalent Yb or closes it."], "caution": "Some of these results are doubtful; see the notes after them.", "values": {"mean_surface_energy_J_per_m2": null, "work_function_eV": null}, "structure": {"cell": {"a": 3.237, "c": 3.822}, "sites": [["Yb", "1a", 0, 0, 0], ["B", "2d", "1/3", "2/3", 0.5]], "relaxed_in": "r²SCAN", "starting_structure": "a measured one from the Crystallography Open Database", "slab": {"atoms": 12, "thickness_A": 11.2, "surface_cell": {"a": 3.24, "b": 3.82, "gamma": 90.0}}}, "ground_state": {"method": "r²SCAN", "program": "dft", "energy_above_hull_meV_per_atom": 16, "magnetic_order": "antiferromagnetic", "kind_of_order_is_decided_in_this_method": false}, "notes_on_the_results": {"notes": ["Those differ slightly, which adds to the error of any difference between the runs, and can by itself fail a check.", "The slab, or the cell that it's set against, may not have kept the crystal's state of spins and orbitals. So its figures are unreliable, and none is given as a value.", "The remaining notes are on the crystal's structure and ground state.", "The magnetic order is undecided, since the lowest states are too close to rank with confidence. DFT often gives a metal weak moments that the real one lacks, so this one's may not be real.", "Spin–orbit coupling takes the ground state's density of states at the Fermi level from 1.57 to 2.02 per eV per atom. So large a change may come from a sharp peak, and is then unreliable.", "Spin–orbit coupling takes the ground state's largest spin moment from 0.38 to 0.20 μB."], "on_the_method": {"known_error": "None applies, since it gives no value."}}, "run_times": {"this_property": ["The learned potential PET-OMat, first guess at the structure, which DFT may not use (6 atoms): 8 s on 4 vCPUs (AMD EPYC).", "The learned potential PET-OMat, screening and relaxations of candidate slabs, 3 runs (at most 96 atoms): from 22 s (1 face) to 99 s (12 faces) on 16 vCPUs (AMD EPYC), summing to 2.4 min.", "r²SCAN relaxation in a fixed cell, 3 runs (spin-polarised, cell with vacuum): from 73 s (24 atoms, 60 k-points, 5 steps) to 6.9 min (36 atoms, 48 k-points, 5 steps) on 16 vCPUs (Intel Xeon), summing to 11 min.", "r²SCAN single point, 4 runs (spin-polarised): from 54 s (6 atoms, 2,871 k-points) to 8.5 min (36 atoms, 85 k-points, cell with vacuum) on 16 vCPUs (Intel Xeon), summing to 14 min.", "r²SCAN relaxation in a fixed cell, with its SCF unconverged, 2 runs (spin-polarised, cell with vacuum): 3.5 min (12 atoms, 120 k-points) and 19 min (18 atoms, 84 k-points, 3 steps) on 16 vCPUs (Intel Xeon).", "r²SCAN relaxation in a fixed cell, 2 runs (spin-polarised, cell with vacuum): 22 min (18 atoms, 84 k-points, 4 steps) and 22 min (12 atoms, 120 k-points, 5 steps) on 16 vCPUs (Intel Xeon).", "r²SCAN single point, 6 runs (spin-polarised): from 68 s (6 atoms, 2,890 k-points) to 22 min (18 atoms, 170 k-points, cell with vacuum) on 16 vCPUs (Intel Xeon), summing to 44 min.", "Together these used 37 vCPU-hours.", "These runs were for 5 cuts of its faces together."]}}